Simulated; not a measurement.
{"formula": "V3Zn4", "space_group": "P2_1/m", "property": "electric field gradients and quadrupole couplings", "method": {"name": "r²SCAN", "program": "dft", "known_error": "In our tests on 74 crystals, none a known magnet or with a U, 83 quadrupole couplings lay typically 10% from the measured ones, but small ones can be far off, and in four salts with nearly degenerate d orbitals Fe's Mössbauer splittings were mostly 1.6 to 3 times too large."}, "notes": ["The gradients are for atoms at rest. Vzz is the tensor's principal value of largest size. A coupling is the size of eQVzz/h, for the isotope's tabulated quadrupole moment Q (Stone, IAEA, INDC(NDS)-0833, 2021). A site's number counts its element's sites in the structure's order.", "The gradients are those of the magnetic state, whose order, uneven filling of the orbitals or slight distortion can give a site a gradient or an asymmetry that the structure's symmetry forbids. Where it makes a site's atoms differ, the largest is given. An NQR line leaves out the hyperfine field of that order, which would split it.", "The remaining notes are on the crystal's structure and ground state.", "r²SCAN can give a metal moments that are too large, or that the real one lacks, and can choose the wrong order."], "caution": "Some of these results are doubtful; see the notes after them.", "values": {"sites": {"V1": {"Vzz_1e21_V_per_m2": -0.44, "asymmetry": 0.42, "Vzz_axis": "at 58° to its shortest bond (to V)", "isotope": "51V", "quadrupole_coupling_size_MHz": 0.555, "highest_NQR_line_MHz": 0.117}, "V2": {"Vzz_1e21_V_per_m2": -1.5, "asymmetry": 0.65, "Vzz_axis": "along b", "isotope": "51V", "quadrupole_coupling_size_MHz": 1.89, "highest_NQR_line_MHz": 0.387}, "V3": {"Vzz_1e21_V_per_m2": -0.52, "asymmetry": 0.88, "Vzz_axis": "along b", "isotope": "51V", "quadrupole_coupling_size_MHz": 0.65, "highest_NQR_line_MHz": 0.128}, "Zn1": {"Vzz_1e21_V_per_m2": -1.24, "asymmetry": 0.02, "isotope": "67Zn", "quadrupole_coupling_size_MHz": 3.65, "highest_NQR_line_MHz": 1.09}, "Zn2": {"Vzz_1e21_V_per_m2": -2.07, "asymmetry": 0.42, "isotope": "67Zn", "quadrupole_coupling_size_MHz": 6.1, "highest_NQR_line_MHz": 1.77}, "Zn3": {"Vzz_1e21_V_per_m2": -5.51, "asymmetry": 0.61, "isotope": "67Zn", "quadrupole_coupling_size_MHz": 16.3, "highest_NQR_line_MHz": 4.59}, "Zn4": {"Vzz_1e21_V_per_m2": -3.27, "asymmetry": 0.8, "isotope": "67Zn", "quadrupole_coupling_size_MHz": 9.63, "highest_NQR_line_MHz": 2.63}}}, "structure": {"cell": {"a": 6.572, "b": 4.102, "c": 7.626, "beta": 109.04}, "sites": [["V", "2e", -0.0001, 0.25, 0.2253], ["V", "2e", 0.1481, 0.25, 0.9614], ["V", "2e", 0.7389, 0.25, 0.8413], ["Zn", "2e", 0.2829, 0.25, 0.665], ["Zn", "2e", 0.4304, 0.25, 0.3941], ["Zn", "2e", 0.5732, 0.25, 0.1178], ["Zn", "2e", 0.8722, 0.25, 0.5424]], "relaxed_in": "r²SCAN", "starting_structure": "a calculated one from the Open Quantum Materials Database"}, "ground_state": {"method": "r²SCAN", "program": "dft", "energy_above_hull_meV_per_atom": 93, "magnetic_order": "ferrimagnetic", "kind_of_order_is_decided_in_this_method": false}, "notes_on_the_results": {"notes": ["By Löwdin's projections, V1's d orbitals hold 4.14 electrons, and dxy + dx²−y² − (dxz + dyz)/2 − dz² is 0.00, with z along the axis of Vzz; V2's d orbitals hold 4.18 electrons, and dxy + dx²−y² − (dxz + dyz)/2 − dz² is −0.09, with z along the axis of Vzz; V3's d orbitals hold 4.13 electrons, and dxy + dx²−y² − (dxz + dyz)/2 − dz² is −0.05, with z along the axis of Vzz. These counts move charge from anions to cations, so they compare only between sites with like neighbours, and to about 0.03 electron. A positive imbalance makes Vzz more positive, but uneven p orbitals, which aren't counted, often outweigh it.", "At Zn1, Zn2, Zn3 and Zn4, a coarser mesh of k-points may change the gradient by up to a quarter, or by 0.04 × 10²¹ V/m² where it is small.", "Where the asymmetry is near 1, Vzz's sign and axis say little."]}, "run_times": {"this_property": ["r²SCAN single point with electric field gradients, 2 runs (14 atoms, spin-polarised): 85 s (480 k-points) and 2.3 min (960 k-points) on 16 vCPUs (AMD EPYC).", "r²SCAN single point (14 atoms, 480 k-points, spin-polarised): 83 s on 16 vCPUs (AMD EPYC).", "Together these used 82 vCPU-minutes."]}}